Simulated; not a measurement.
{"formula": "Fe3Rh12Ga", "space_group": "P4/mmm", "property": "Bader charges", "method": {"name": "r²SCAN, with Bader's analysis of the density", "program": "our DFT code", "known_error": "In our tests on over 100 crystals, our DFT code's and VASP's mean charges of an element differed by 0.01 e in the median, and by about 0.3 e at most, in perchlorates, where our DFT code's match a calculation with all the electrons."}, "notes": ["A Bader charge is not an oxidation state: in a salt it's usually smaller, and in an alloy it also counts how the atoms share the space.", "Our own script averages the atoms' charges, and gives any maximum of the density on a bond between two like atoms of a non-metal or metalloid to those atoms.", "Electrons between the atoms, as in an electride, count as an atom's unless the density has a maximum there.", "The remaining notes are on the crystal's structure and ground state.", "r²SCAN puts the magnetic metals Cr, Fe and Co too low in energy beside many of their compounds, so one that has been made can seem unstable, most of all where that element is among its competing phases.", "r²SCAN can give a metal moments that are too large, or that the real one lacks, and can choose the wrong order."], "values": {"mean_charges_e": {"Fe": 0.79, "Rh": -0.25, "Ga": 0.68}, "mean_basin_volumes_Å3": {"Fe": 9.8, "Rh": 14.7, "Ga": 10.8}}, "structure": {"cell": {"a": 3.791, "c": 15.067}, "sites": [["Fe", "1a", 0, 0, 0], ["Fe", "2g", 0, 0, 0.2519], ["Rh", "1c", 0.5, 0.5, 0], ["Rh", "1d", 0.5, 0.5, 0.5], ["Rh", "2h", 0.5, 0.5, 0.2481], ["Rh", "4i", 0, 0.5, 0.1244], ["Rh", "4i", 0, 0.5, 0.3727], ["Ga", "1b", 0, 0, 0.5]], "relaxed_in": "r²SCAN", "starting_structure": "a calculated one from the Alexandria database"}, "ground_state": {"method": "r²SCAN", "program": "our DFT code", "energy_above_hull_meV_per_atom": 47, "magnetic_order": "ferrimagnetic"}, "run_times": {"this_property": ["Our DFT code, r²SCAN single point with Bader charges (16 atoms, 1,296 k-points, spin-polarised): 2.4 min on 16 vCPUs (Intel Xeon)."]}}